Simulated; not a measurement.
{"formula": "ZrTi2PdO", "space_group": "I4/mcm", "property": "orbital make-up of the electronic states", "method": {"name": "r²SCAN, with Löwdin's projections of the states", "program": "our DFT code", "known_error": "In our tests on 61 crystals, our DFT code and VASP agreed within 0.05 eV on a centre and 1 point on a share nine times in ten, but another choice of orbitals often changes a share by 10 to 60% of itself, and typically moves a centre by 0.1 eV, or by 0.3 for an early metal's d and 0.7 for a metal's p."}, "notes": ["Our DFT code projects the states on free atoms' orbitals, made orthogonal by Löwdin's method, and our own script averages over energy, so counts and shares are approximate.", "A shell's centre is the mean energy of the middle 80% of its filled states, over all its element's atoms, and its marks are the means around their 10% and 90% points. Its count includes its share of the bonds, so a formally empty shell has one too.", "What a shell has below the lowest energy that is counted, as in the 2s bands of N, O and F, is left out, so its count can be short.", "Energies are from the Fermi level, and states are counted down to −12 eV. A shell may have gaps between its marks, so its centre is a mean and needn't be a level. Weight in a distant band can pull a mark far out, and the centre too.", "Densities of states are of both spins, and are converged to about 5%, except beside narrow peaks and in dips. Those at the Fermi level are averaged over about 0.1 eV, so beside a steep edge they take in its tail.", "The rest of the states lies in shells that aren't named, such as most elements' outer s, or in no orbital, as between the atoms. Most metals' empty p shells aren't projected on, so their neighbours' counts and shares take in part of that weight."], "caution": "The crystal's structure or ground state is in some doubt; see the notes after the results.", "values": {"filled_shells": {"Zr 4d": {"electrons_per_atom": 3.0, "centre_eV": -2.47, "lower_mark_eV": -6.2, "upper_mark_eV": -0.4}, "Ti 3d": {"electrons_per_atom": 2.8, "centre_eV": -1.79, "lower_mark_eV": -6.2, "upper_mark_eV": -0.3}, "Pd 4d": {"electrons_per_atom": 9.1, "centre_eV": -4.05, "lower_mark_eV": -4.5, "upper_mark_eV": -2.8}, "O 2p": {"electrons_per_atom": 4.9, "centre_eV": -7.79, "lower_mark_eV": -8.5, "upper_mark_eV": -6.8}}, "states_at_the_fermi_level_per_eV_per_atom": 0.59, "mean_states_per_eV_per_atom_in_ranges_from_the_fermi_level": {"−1.5 to 0 eV": 0.74, "−0.3 to 0 eV": 0.6, "0 to 0.3 eV": 0.68, "0 to 1.5 eV": 0.89}, "shares_at_the_fermi_level_percent": {"Ti 3d": 56, "Zr 4d": 26, "Pd 4d": 8, "O 2p": 1, "the rest": 9}, "states_at_the_fermi_level_per_eV_per_atom_of_its_element": {"Zr 4d": 0.76, "Ti 3d": 0.82, "Pd 4d": 0.25, "O 2p": 0.03}}, "structure": {"cell": {"a": 5.645, "c": 9.234}, "sites": [["Zr", "4a", 0, 0, 0.25], ["Ti", "8h", 0.1852, 0.6852, 0], ["Pd", "4b", 0, 0.5, 0.25], ["O", "4c", 0, 0, 0]], "relaxed_in": "r²SCAN", "starting_structure": "a calculated one, made by putting other elements into a structure from the Materials Project or the Crystallography Open Database and relaxing it with the learned potential PET-OMat"}, "ground_state": {"method": "r²SCAN", "program": "our DFT code", "energy_above_hull_meV_per_atom": 15, "magnetic_order": "antiferromagnetic"}, "notes_on_the_results": {"notes": ["Within 1.5 eV of the Fermi level the density of states, per eV and atom and averaged over about 0.1 eV, is highest (1.17) at +0.85 eV. Within 1.5 eV of the Fermi level it is lowest (0.55) at −0.30 eV.", "The remaining notes are on the crystal's structure and ground state.", "DFT often gives a metal weak moments that the real one lacks, so this one's may not be real."]}, "run_times": {"this_property": ["Our DFT code, r²SCAN single point with density of states (20 atoms, 196 k-points, 1,008-point k-mesh for the density of states, spin-polarised): 88 s on 16 vCPUs (AMD EPYC)."]}}